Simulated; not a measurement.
{"formula": "C12H8Cl6O2", "space_group": "P-1", "property": "orbital make-up of the electronic states", "method": {"name": "r²SCAN+rVV10, with Löwdin's projections of the states", "program": "our DFT code", "known_error": "In our tests on 61 crystals, our DFT code and VASP agreed within 0.05 eV on a centre and 1 point on a share nine times in ten, but another choice of orbitals often changes a share by 10 to 60% of itself, and typically moves a centre by 0.1 eV, or by 0.3 for an early metal's d and 0.7 for a metal's p."}, "notes": ["Our DFT code projects the states on free atoms' orbitals, made orthogonal by Löwdin's method, and our own script averages over energy, so counts and shares are approximate.", "A shell's centre is the mean energy of the middle 80% of its filled states, over all its element's atoms, and its marks are the means around their 10% and 90% points. Its count includes its share of the bonds, so a formally empty shell has one too.", "What a shell has below the lowest energy that is counted, as in the 2s bands of N, O and F, is left out, so its count can be short.", "Energies are from the valence-band top, and states are counted down to −12 eV. A shell may have gaps between its marks, so its centre is a mean and needn't be a level. Weight in a distant band can pull a mark far out, and the centre too.", "The shares of the highest filled and the lowest empty state are means over any states that are degenerate with them. Those within 0.3 eV can differ, since a flatter band nearby can outweigh that state.", "The rest of the states lies in shells that aren't named, such as most elements' outer s, or in no orbital, as between the atoms.", "The remaining notes are on the crystal's structure and ground state.", "In a crystal of molecules, the gap in r²SCAN+rVV10 was typically 35 to 45% narrower than by G₀W₀ in our tests."], "structure": {"cell": {"a": 7.881, "b": 8.202, "c": 11.362, "alpha": 89.74, "beta": 85.89, "gamma": 76.08}, "sites": [["C", "2i", 0.0265, 0.3206, 0.3027], ["C", "2i", 0.0892, 0.1418, 0.2561], ["C", "2i", 0.1337, 0.4091, 0.2519], ["C", "2i", 0.1543, 0.1763, 0.1279], ["C", "2i", 0.2666, 0.0635, 0.3114], ["C", "2i", 0.268, 0.0971, 0.4402], ["C", "2i", 0.2709, 0.2888, 0.1723], ["C", "2i", 0.3339, 0.274, 0.7808], ["C", "2i", 0.3757, 0.1957, 0.4612], ["C", "2i", 0.3936, 0.1648, 0.2513], ["C", "2i", 0.4146, 0.2506, 0.5772], ["C", "2i", 0.4682, 0.2449, 0.3515], ["H", "2i", 0.1917, 0.0454, 0.5071], ["H", "2i", 0.2428, 0.2297, 0.8418], ["H", "2i", 0.3039, 0.9293, 0.2897], ["H", "2i", 0.3005, 0.4109, 0.7788], ["H", "2i", 0.3904, 0.8051, 0.6473], ["H", "2i", 0.4482, 0.3814, 0.3454], ["H", "2i", 0.4678, 0.23, 0.8064], ["H", "2i", 0.4966, 0.0845, 0.1941], ["O", "2i", 0.3149, 0.2067, 0.667], ["O", "2i", 0.4744, 0.6723, 0.4097], ["Cl", "2i", 0.0141, 0.7162, 0.959], ["Cl", "2i", 0.0646, 0.9814, 0.7309], ["Cl", "2i", 0.1357, 0.6212, 0.5895], ["Cl", "2i", 0.1309, 0.6129, 0.2739], ["Cl", "2i", 0.2736, 0.9927, 0.0502], ["Cl", "2i", 0.3823, 0.3831, 0.0624]], "relaxed_in": "r²SCAN+rVV10", "starting_structure": "a measured one from the Crystallography Open Database"}, "values": {"filled_shells": {"C 2p": {"electrons_per_atom": 2.6, "centre_eV": -5.1, "lower_mark_eV": -9.1, "upper_mark_eV": -1.4}, "H 1s": {"electrons_per_atom": 0.7, "centre_eV": -5.23, "lower_mark_eV": -9.7, "upper_mark_eV": -2.1}, "O 2p": {"electrons_per_atom": 4.4, "centre_eV": -3.5, "lower_mark_eV": -7.2, "upper_mark_eV": -0.8}, "Cl 3p": {"electrons_per_atom": 5.0, "centre_eV": -3.02, "lower_mark_eV": -6.6, "upper_mark_eV": -1.5}}, "shares_within_0.3_eV_of_the_valence_band_top_percent": {"C 2p": 49, "Cl 3p": 47, "O 2p": 1, "H 1s": 1, "the rest": 3}, "shares_within_0.3_eV_of_the_conduction_band_bottom_percent": {"C 2p": 68, "O 2p": 22, "H 1s": 4, "Cl 3p": 1, "the rest": 5}, "shares_of_the_highest_filled_state_percent": {"Cl 3p": 50, "C 2p": 47, "the rest": 3}, "shares_of_the_lowest_empty_state_percent": {"C 2p": 68, "O 2p": 22, "H 1s": 4, "Cl 3p": 1, "the rest": 5}}, "ground_state": {"method": "r²SCAN+rVV10", "program": "our DFT code", "energy_above_hull_meV_per_atom": 270, "magnetic_order": "none"}, "run_times": {"this_property": ["Our DFT code, r²SCAN+rVV10 single point with density of states (56 atoms, 48 k-points, 280-point k-mesh for the density of states): 5.1 min on 16 vCPUs (Intel Xeon)."]}}